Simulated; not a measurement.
{"formula": "MnZn5", "space_group": "Amm2", "property": "relaxed structure and formation energy", "method": {"name": "r²SCAN", "program": "dft", "known_error": "On magnetic metals in our tests, it missed measured formation enthalpies by 0.08 eV per atom and volumes by 2% on average. Its competing phases and elements may have used any of our builds. Put on one zero, their energies agreed within 0.13 meV per atom in nine of ten, but about one magnetic run in fifty ended in another state."}, "notes": ["A learned potential took the relaxation's first steps, and DFT finished it. No distortion of lower symmetry was looked for, except any that an order of spins or orbitals brings, so the crystal may be unstable against one.", "The hull is built from a list of measured and predicted phases of these elements, in the same method. Most of those were relaxed by a learned potential and then loosely by DFT, which in a few left the potential's cell as it was.", "In our tests the cohesive energies of 22 transition metals missed by 0.4 eV per atom on average, and a compound carries its elements' errors in proportion.", "The states at the Fermi level are averaged over about 0.1 eV.", "A label such as Zn1 counts that element's sites, in the structure's order.", "The formation energy is relative to antiferromagnetic δ-Mn (lower in r²SCAN than its usual form) and hcp Zn.", "r²SCAN can give a metal moments that are too large, or that the real one lacks, and can choose the wrong order."], "caution": "Some of these results are doubtful; see the notes after them.", "structure": {"cell": {"a": 4.325, "b": 2.786, "c": 14.056}, "sites": [["Mn", "2a", 0, 0, 0], ["Zn", "2a", 0, 0, 0.334], ["Zn", "2a", 0, 0, 0.6635], ["Zn", "2b", 0.5, 0, 0.2189], ["Zn", "2b", 0.5, 0, 0.5516], ["Zn", "2b", 0.5, 0, 0.8877]], "relaxed_in": "r²SCAN", "before_relaxation": {"source": "a calculated one from the Alexandria database", "space_group": "Amm2", "cell": {"a": 4.316, "b": 2.754, "c": 14.639}, "sites": [["Mn", "2a", 0, 0, 0], ["Zn", "2a", 0, 0, 0.3389], ["Zn", "2a", 0, 0, 0.6604], ["Zn", "2b", 0.5, 0, 0.2233], ["Zn", "2b", 0.5, 0, 0.5533], ["Zn", "2b", 0.5, 0, 0.893]]}}, "values": {"formation_energy_eV_per_atom": -0.032, "energy_above_hull_meV_per_atom": 35, "cohesive_energy_eV_per_atom": 1.8, "band_gap_eV": 0.0, "states_at_fermi_level_per_eV_per_atom": 0.39, "unenhanced_sommerfeld_coefficient_mJ_per_K2_per_mol_of_atoms": 0.91, "density_g_per_cm3": 7.49, "volume_Å3_per_atom": 14.11, "magnetic_order": "antiferromagnetic", "kind_of_order_is_decided_in_this_method": false, "net_moment_μB_per_formula_unit": 0.0, "dimensions_of_bonding": 3, "is_polar": true, "nearest_neighbours_Å": {"Mn–Zn": 2.67, "Zn–Zn": 2.67}, "neighbours": {"Mn": "10 Zn at 2.67 to 2.72 Å and 2 Mn at 2.79 Å [anticuboctahedron]", "Zn1": "10 Zn at 2.68 to 2.79 Å and 2 Mn at 2.72 Å [anticuboctahedron]", "Zn2": "10 Zn at 2.67 to 2.79 Å and 2 Mn at 2.69 Å [anticuboctahedron]", "Zn3": "12 Zn at 2.69 to 2.79 Å [anticuboctahedron]", "Zn4": "4 Mn at 2.67 Å and 8 Zn at 2.67 to 2.79 Å [anticuboctahedron]", "Zn5": "2 Mn at 2.68 Å and 10 Zn at 2.68 to 2.79 Å [anticuboctahedron]"}, "lowest_mixture_of_other_formulas": [{"formula": "MnZn3", "space_group": "Pm-3m", "share_of_atoms": 0.667, "formation_energy_eV_per_atom": -0.101, "structure_is_from": "the Materials Project"}, {"formula": "Zn", "share_of_atoms": 0.333}], "energy_above_that_mixture_meV_per_atom": 35}, "notes_on_the_results": {"notes": ["Another structure of this formula, one from Alexandria in space group Cmmm, lies 24 meV per atom below the crystal. That structure has a formation energy of −0.056 eV per atom and 13.9 Å³ per atom, and is listed with 6 atoms in its primitive cell. On its own mesh of k-points, that structure's gap is zero in r²SCAN.", "The magnetic order is undecided, since the lowest states are too close to rank with confidence.", "In its magnetic order, a distortion shifts atoms by up to 0.02 Å, which is averaged out in the structure that is given."]}, "run_times": {"relaxation_and_ground_state": ["The learned potential PET-OMat, first guess at the structure, which DFT may not use (6 atoms): 7 s on 4 vCPUs (AMD EPYC).", "r²SCAN single point, 11 runs (spin-polarised): from 12 s (6 atoms, 120 k-points) to 71 s (6 atoms, 1,120 k-points) on 4 vCPUs (Intel Xeon), summing to 6.3 min.", "r²SCAN single point, 8 runs (spin-polarised): from 12 s (12 atoms, 200 k-points, light settings) to 62 s (24 atoms, 280 k-points) on 16 vCPUs, summing to 4.2 min.", "r²SCAN relaxation, 8 runs (spin-polarised): from 13 s (6 atoms, 1,080 k-points, 6 steps) to 2.6 min (24 atoms, 120 k-points, 8 steps) on 16 vCPUs, summing to 8.1 min.", "r²SCAN single point with band energies (24 atoms, 280 k-points, bands at 195 k-points, spin-polarised): 2.5 min on 16 vCPUs (Intel Xeon).", "Together these used 4.4 vCPU-hours."]}}